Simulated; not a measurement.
{"formula": "Ag2S", "space_group": "Cmcm", "property": "Bader charges", "method": {"name": "r²SCAN, with Bader's analysis of the density", "program": "our DFT code", "known_error": "In our tests on over 100 crystals, our DFT code's and VASP's mean charges of an element differed by 0.01 e in the median, and by about 0.3 e at most, in perchlorates, where our DFT code's match a calculation with all the electrons."}, "notes": ["A Bader charge is not an oxidation state: in a salt it's usually smaller, and in an alloy it also counts how the atoms share the space.", "Our own script averages the atoms' charges, and gives any maximum of the density on a bond between two like atoms of a non-metal or metalloid to those atoms.", "The remaining notes are on the crystal's structure and ground state.", "r²SCAN puts Cu's and Ag's filled d levels too high, so such a compound's gap is typically 0.6 to 1.1 eV too narrow, and can close."], "caution": "The crystal's structure or ground state is in some doubt; see the notes after the results.", "values": {"mean_charges_e": {"Ag": 0.36, "S": -0.72}, "mean_basin_volumes_Å3": {"Ag": 20.0, "S": 21.1}}, "structure": {"cell": {"a": 4.76, "b": 6.962, "c": 7.381}, "sites": [["Ag", "4a", 0, 0, 0], ["Ag", "4c", 0, 0.387, 0.25], ["S", "4c", 0, 0.7751, 0.25]], "relaxed_in": "r²SCAN", "starting_structure": "a calculated one from the Materials Project"}, "ground_state": {"method": "r²SCAN", "program": "our DFT code", "energy_above_hull_meV_per_atom": 0, "magnetic_order": "none"}, "notes_on_the_results": {"notes": ["The remaining notes are on the crystal's structure and ground state.", "Only estimates put some other structures of this formula higher, so one may still be lower. They rest partly on a stored DFT result in our DFT code's r²SCAN+rVV10, shifted by a fit to the scale of our DFT code's r²SCAN, and partly on a structure that a learned potential relaxed, and DFT didn't."]}, "run_times": {"this_property": ["Our DFT code, r²SCAN single point with Bader charges (6 atoms, 405 k-points): 8 s on 4 vCPUs (AMD EPYC)."]}}